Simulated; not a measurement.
{"material": "amorphous Hf₆₃Si₃₁Al₆ oxide", "family": "amorphous high-κ oxides", "design": {"base": "Hf", "second": "Si", "second_percent": 31, "third": "Al", "third_percent": 6, "fourth": null, "fourth_percent": 0, "nitrogen": 0}, "nominal_atomic_percent": {"Al": 2.02, "Hf": 21.21, "O": 66.33, "Si": 10.44}, "method": "One cell of this glass, which learned potentials quenched from the melt and DFT then relaxed. One cell's values scatter about the glass's. Springs kept the hot anions from pairing. So fast a quench leaves more disorder than a real glass has, and the composition may really crystallise or unmix. VASP then calculated the cells in r²SCAN+rVV10 at one k-point, without spin. A cell counts as relaxed if no force is over 0.15 eV/Å. A learned potential proposes how the ions follow a strain or a field, and directions in which it slides are pinned. That can leave one cell's modulus a fifth too high. The moduli are Voigt's averages, an upper bound. Neighbours are counted within 1.32 times the cation's usual distance to its three nearest anions, and their means are over the cations. The mean bond length averages each kind of bond's median. The formation energy is from the elements' crystals and molecules, whose runs had their own cutoff and k-meshes, with no correction. The electrons' responses are plain r²SCAN's. The spectrum is of independent electrons on a finer mesh, with the empty bands raised by HSE06's shift. Tauc's line is fitted where α is 30,000 to 200,000 per cm, and no gap is given where it ends well below the cells' lowest transitions. The index is at 633 nm, from ε∞ in a finite field, with that spectrum's dispersion.", "check_against_measurements": {"summary": "Against measurements on dense films and bulk glasses of oxides and oxynitrides, this method's mean error, and its root-mean-square error in a change, were: density 1% low and 5% (45 cases); Young's modulus 18% low and 21% (29 cases); index 1% high and 3% (34 cases); dielectric constant κ 3% low and 37% (76 cases); Tauc gap 13% low and 23% (31 cases, and 1 with no value). Over amorphous materials of all sorts, they were 1% high and 2% for 50 bond lengths, and 1% high and 13% for 53 coordination numbers. No formation energy or thermal conductivity was compared.", "properties": {"density": {"bar": "met", "least_change_taken_as_resolved": "12%"}, "Young's modulus": {"bar": "missed, with an error in a change of 21% (23% among films), against a bar of 11% and 64% for predicting no change", "least_change_taken_as_resolved": "26%"}, "refractive index": {"bar": "missed, with an error in a change of 4.1% among films, against a bar of 3.5% and 19% for predicting no change", "least_change_taken_as_resolved": "7%"}, "dielectric constant κ": {"bar": "missed, with an error in a change of 37% (45% among films), against a bar of 15% and 90% for predicting no change", "least_change_taken_as_resolved": "57%"}, "Tauc gap": {"bar": "missed, with an error in a change of 23%, against a bar of 9% and 39% for predicting no change", "least_change_taken_as_resolved": "26%"}, "mean bond length": {"bar": "missed, with an error in a change of 2.7% among films, against a bar of 2% and 22% for predicting no change", "least_change_taken_as_resolved": "4%"}, "mean coordination number": {"bar": "missed, with an error in a change of 13% (15% among films), against a bar of 10% and 69% for predicting no change", "least_change_taken_as_resolved": "17%"}}}, "atoms_in_the_cell": {"Al": 2, "Hf": 21, "O": 67, "Si": 11}, "density_g_per_cm3": 6.408, "youngs_modulus_gpa": 100.439, "mean_coordination": 5.294, "mean_bond_length_angstrom": 1.968, "formation_energy_ev_per_atom": -3.415, "static_dielectric_constant": 11.227, "refractive_index": 1.838, "tauc_gap_ev": 5.858, "bulk_modulus_gpa": 88.045, "shear_modulus_gpa": 38.339, "electronic_dielectric_constant": 3.3, "hse06_gap_between_levels_at_gamma_ev": 5.411, "failures": [], "structure_from_the_learned_potential": {"cubic_cell_side_angstrom": 11.059, "positions_angstrom": {"Al": [[3.991, 6.44, 1.756], [10.073, 1.933, 9.65]], "Hf": [[10.681, 3.018, 4.406], [10.671, 6.567, 5.301], [2.632, 2.192, 5.264], [7.707, 9.11, 5.823], [3.412, 5.982, 9.754], [3.413, 3.395, 1.825], [7.07, 0.679, 8.172], [9.46, 8.737, 2.923], [0.035, 6.838, 9.254], [4.633, 3.809, 7.469], [0.793, 4.094, 7.339], [2.196, 8.86, 0.136], [8.144, 10.638, 0.172], [4.555, 10.22, 6.369], [5.769, 2.659, 10.396], [1.861, 8.315, 3.629], [5.185, 6.818, 6.94], [2.303, 2.876, 9.63], [0.024, 10.524, 5.974], [7.684, 5.426, 9.266], [6.066, 8.757, 9.528]], "O": [[5.654, 8.748, 5.1], [4.77, 2.356, 0.995], [8.745, 2.004, 8.424], [3.41, 1.213, 9.69], [7.537, 2.444, 6.265], [9.882, 0.218, 10.1], [9.526, 9.84, 1.342], [3.688, 8.259, 6.81], [10.081, 2.774, 0.102], [1.039, 8.864, 6.686], [0.104, 9.403, 4.193], [0.704, 7.268, 0.165], [0.157, 2.757, 2.551], [6.129, 5.165, 7.837], [0.016, 6.004, 7.262], [5.438, 10.117, 2.886], [1.459, 6.863, 4.904], [4.352, 4.824, 3.02], [1.258, 10.282, 10.137], [7.386, 0.492, 1.756], [5.181, 10.574, 8.477], [7.065, 4.088, 10.497], [3.988, 7.776, 3.081], [9.152, 10.351, 6.29], [10.433, 8.722, 9.126], [3.486, 7.356, 0.208], [7.869, 9.893, 3.816], [6.989, 1.104, 10.267], [8.864, 2.294, 4.082], [4.129, 3.884, 9.531], [10.231, 3.003, 6.534], [9.036, 7.787, 5.017], [6.694, 9.127, 0.446], [1.576, 5.003, 9.281], [0.082, 4.974, 1.204], [8.215, 7.499, 1.931], [6.744, 8.109, 7.464], [3.576, 5.02, 0.587], [1.886, 9.357, 1.921], [5.466, 5.919, 5.189], [0.793, 1.195, 5.202], [4.878, 7.228, 9.036], [7.64, 10.029, 9.178], [10.142, 4.917, 4.489], [2.615, 3.016, 7.53], [2.929, 2.296, 3.379], [5.743, 6.698, 1.452], [6.532, 10.761, 6.458], [6.588, 3.751, 4.118], [3.881, 0.908, 6.092], [2.111, 6.48, 2.285], [7.204, 7.127, 10.347], [8.61, 4.558, 7.689], [1.694, 2.98, 0.532], [3.994, 9.707, 10.414], [0.428, 2.662, 8.878], [3.358, 9.66, 4.562], [6.493, 1.128, 4.144], [0.102, 0.019, 7.917], [9.554, 5.869, 9.777], [1.348, 3.819, 5.443], [5.754, 2.251, 8.315], [3.626, 5.573, 7.549], [2.086, 7.711, 8.924], [10.884, 7.256, 2.73], [4.358, 3.576, 5.438], [2.837, 10.202, 7.973]], "Si": [[10.944, 10.264, 9.282], [8.752, 3.086, 7.17], [3.711, 10.775, 9.254], [7.365, 2.413, 4.59], [4.679, 9.021, 3.791], [6.816, 10.969, 3.114], [0.137, 3.355, 1.082], [5.197, 4.562, 4.386], [0.652, 6.419, 1.593], [2.317, 8.645, 7.606], [6.98, 7.507, 0.926]]}}, "structure_relaxed_by_dft": {"cubic_cell_side_angstrom": 11.033, "positions_angstrom": {"Al": [[3.972, 6.399, 1.758], [10.045, 1.939, 9.623]], "Hf": [[10.651, 3.001, 4.396], [10.647, 6.561, 5.273], [2.627, 2.191, 5.259], [7.686, 9.094, 5.823], [3.412, 5.963, 9.727], [3.379, 3.363, 1.82], [7.07, 0.67, 8.146], [9.434, 8.73, 2.937], [0.04, 6.809, 9.223], [4.631, 3.785, 7.441], [0.795, 4.099, 7.311], [2.199, 8.836, 0.143], [8.13, 10.614, 0.17], [4.539, 10.208, 6.361], [5.743, 2.639, 10.362], [1.87, 8.286, 3.625], [5.172, 6.806, 6.911], [2.3, 2.878, 9.596], [0.009, 10.515, 5.96], [7.652, 5.424, 9.233], [6.052, 8.738, 9.517]], "O": [[5.644, 8.711, 5.099], [4.74, 2.338, 0.987], [8.724, 2.009, 8.405], [3.437, 1.228, 9.672], [7.515, 2.443, 6.241], [9.862, 0.223, 10.07], [9.508, 9.81, 1.341], [3.682, 8.246, 6.803], [10.034, 2.765, 0.106], [1.03, 8.852, 6.664], [0.092, 9.374, 4.201], [0.704, 7.253, 0.161], [0.176, 2.748, 2.548], [6.113, 5.148, 7.802], [0.008, 6.001, 7.233], [5.427, 10.076, 2.876], [1.476, 6.841, 4.905], [4.319, 4.806, 3.002], [1.269, 10.266, 10.118], [7.368, 0.501, 1.747], [5.182, 10.546, 8.46], [7.035, 4.076, 10.448], [3.975, 7.74, 3.086], [9.113, 10.365, 6.303], [10.422, 8.705, 9.102], [3.489, 7.337, 0.212], [7.855, 9.888, 3.819], [6.971, 1.092, 10.235], [8.844, 2.263, 4.06], [4.125, 3.879, 9.497], [10.21, 2.996, 6.514], [9.011, 7.782, 5.022], [6.685, 9.101, 0.458], [1.571, 5.005, 9.244], [0.074, 4.961, 1.2], [8.196, 7.479, 1.958], [6.749, 8.074, 7.457], [3.543, 4.993, 0.575], [1.874, 9.341, 1.928], [5.452, 5.917, 5.157], [0.784, 1.205, 5.181], [4.88, 7.202, 9.015], [7.635, 9.994, 9.158], [10.112, 4.903, 4.481], [2.612, 3.012, 7.509], [2.939, 2.257, 3.374], [5.723, 6.669, 1.462], [6.505, 10.735, 6.438], [6.577, 3.751, 4.087], [3.865, 0.929, 6.133], [2.107, 6.461, 2.28], [7.19, 7.1, 10.342], [8.586, 4.564, 7.656], [1.677, 2.961, 0.513], [3.997, 9.683, 10.397], [0.422, 2.678, 8.861], [3.354, 9.644, 4.558], [6.448, 1.129, 4.135], [0.127, 0.036, 7.895], [9.53, 5.845, 9.747], [1.352, 3.816, 5.419], [5.745, 2.241, 8.284], [3.617, 5.56, 7.52], [2.089, 7.697, 8.911], [10.861, 7.239, 2.737], [4.349, 3.571, 5.413], [2.836, 10.184, 7.96]], "Si": [[10.928, 10.249, 9.26], [8.729, 3.087, 7.148], [3.715, 10.757, 9.239], [7.341, 2.407, 4.566], [4.672, 8.987, 3.789], [6.792, 10.95, 3.104], [0.127, 3.341, 1.076], [5.183, 4.556, 4.36], [0.646, 6.405, 1.587], [2.307, 8.629, 7.589], [6.965, 7.48, 0.943]]}}, "run_times": ["melt and quench on the learned potential PET-MAD-S 1.6 (with VASP's single points, to correct its pressure), 6 runs (98 to 101 atoms): 4,834 to 5,392 s each on 4 vCPUs (AMD EPYC).", "r²SCAN+rVV10 relaxation in VASP, 6 runs (98 to 101 atoms): 400 to 547 s each on 16 vCPUs (AMD EPYC).", "r²SCAN response to a field in VASP, 4 runs (98 to 101 atoms): 1,226 to 2,034 s each on 16 vCPUs (AMD EPYC, Intel Xeon).", "r²SCAN response to a field in VASP (again, by damped steps, as the Born charges had missed their sum rule) (98 atoms): 2,363 s on 16 vCPUs (AMD EPYC).", "r²SCAN+rVV10 force constants in VASP, 4 runs (98 to 101 atoms): 669 to 955 s each on 16 vCPUs (AMD EPYC).", "r²SCAN+rVV10 elastic constants in VASP, 6 runs (98 to 101 atoms): 675 to 1,462 s each on 16 vCPUs (AMD EPYC, Intel Xeon).", "HSE06 levels in VASP, 4 runs (98 to 101 atoms): 233 to 296 s each on 16 vCPUs (AMD EPYC, Intel Xeon).", "r²SCAN optical spectrum in VASP, 4 runs (98 to 101 atoms): 383 to 879 s each on 16 vCPUs (AMD EPYC, Intel Xeon)."]}